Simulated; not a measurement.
{"formula": "MgCu2", "space_group": "Fd-3m", "property": "sound speeds, the Debye temperature, and rough estimates of the thermal conductivity", "method": {"name": "Christoffel's equation for sound, starting from the crystal as relaxed in LAK", "program": "VASP 6.6.1", "run_in": "LAK", "by_quantity": ["Debye temperature, longitudinal speed of sound, transverse speed of sound: LAK, from the elastic constants"], "in_general": "The elastic constants, from strained cells in the ground state's own method, give the speeds and the Debye temperature. Cahill's model gives the conductivity of a glass, and Slack's formula a rough one for the crystal, with no scattering calculated and the anharmonicity guessed from Poisson's ratio. In our test on 51 measured crystals, with r²SCAN's elastic constants, Slack's was typically off by a factor of 2.6, either way. The ground state's own program gives the stresses. Our own scripts fit the elastic constants to them, and apply the published formulas.", "as_run": ["The strained cells have a Gaussian smearing of 0.1 eV, on a k-mesh whose supercell is about 100 Å across."]}, "structure": {"origin_choice": 2, "cell": {"a": 7.068}, "sites": [["Mg", "8a", 0.125, 0.125, 0.125], ["Cu", "16d", 0.5, 0.5, 0.5]], "relaxed_in": "LAK", "starting_structure": "a measured one from the Crystallography Open Database"}, "values": {"longitudinal_sound_speed_of_a_polycrystal_in_km/s": 4.96, "shear_sound_speed_of_a_polycrystal_in_km/s": 2.57, "Debye_mean_of_the_sound_speeds_in_km/s": 2.87, "highest_sound_speed_in_any_direction_in_km/s": 5.13, "lowest_sound_speed_in_any_direction_in_km/s": 2.25, "acoustic_impedance_of_a_polycrystal_in_MRayl": 28.2, "Debye_temperature_from_the_elastic_constants_in_K": 349, "least_lattice_thermal_conductivity_at_300_K_by_Cahill's_model_in_W/(m_K)": 0.85, "lattice_thermal_conductivity_at_300_K_by_Slack's_formula_in_W/(m_K)": null}, "notes_on_the_results": {"notes": ["Sound, from the elastic constants by VASP's LAK: in a polycrystal 4.96 km/s lengthwise and 2.57 in shear, from a bulk modulus of 89.6 GPa, a shear modulus of 37.7 GPa and a density of 5.70 g/cm³. Its acoustic impedance is 28.2 MRayl.", "The three waves' speeds in km/s are 4.74, 2.82 and 2.82 along a. Over all directions they range from 2.25 to 5.13.", "Debye temperature: 349 K, from a mean speed of 2.87 km/s, which is over the single crystal's directions and weights the slowest waves most.", "Cahill's model gives 0.85 W/(m K) at 300 K for the conductivity that its lattice would have as a glass, which is roughly the least that it could have.", "In LAK it is a metal, whose electrons carry and scatter heat, so Slack's estimate is left out.", "The strained cells have a Gaussian smearing of 0.1 eV, on a k-mesh whose supercell is about 100 Å across. A Gaussian smearing of 0.1 eV, as here, can hide a softness that comes from flat bands at the Fermi level, and this calculation tests neither that width nor its k-mesh."]}, "run_times": {"this_calculation": ["The learned potential PET-OMat, finite-difference Hessian to precondition DFT's relaxation, 2 runs (6 atoms): 6 to 7 s each on 4 vCPUs (AMD EPYC).", "VASP, LAK relaxation in a fixed cell for the elastic constants, 2 runs (6 atoms, 21×21×21 k-mesh, 2 steps): 9.5 to 14 min each on 32 vCPUs (AMD EPYC).", "Together these used 12 vCPU-hours."]}}